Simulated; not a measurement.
{"formula": "Y2RuIn3", "space_group": "P6_3/mmc", "property": "orbital make-up of the electronic states", "method": {"name": "r²SCAN, with Löwdin's projections of the states", "program": "our DFT code", "known_error": "In our tests on 61 crystals, our DFT code and VASP agreed within 0.05 eV on a centre and 1 point on a share nine times in ten, but another choice of orbitals often changes a share by 10 to 60% of itself, and typically moves a centre by 0.1 eV, or by 0.3 for an early metal's d and 0.7 for a metal's p."}, "notes": ["Our DFT code projects the states on free atoms' orbitals, made orthogonal by Löwdin's method, and our own script averages over energy, so counts and shares are approximate.", "A shell's centre is the mean energy of the middle 80% of its filled states, over all its element's atoms, and its marks are the means around their 10% and 90% points. Its count includes its share of the bonds, so a formally empty shell has one too.", "Energies are from the Fermi level, and states are counted down to −12 eV, or −17 for Y 4d, In 5s and In 5p. A shell may have gaps between its marks, so its centre is a mean and needn't be a level. Weight in a distant band can pull a mark far out, and the centre too.", "Densities of states are of both spins, and are converged to about 5%, except beside narrow peaks and in dips. Those at the Fermi level are averaged over about 0.1 eV, so beside a steep edge they take in its tail.", "The rest of the states lies in shells that aren't named, such as most elements' outer s, or in no orbital, as between the atoms. Most metals' empty p shells aren't projected on, so their neighbours' counts and shares take in part of that weight.", "The d shell of Y is wide enough to take in part of the neighbours' states, so its weight in the filled states and at the Fermi level can be too high.", "These states are calculated without spin–orbit coupling, which would split In 5p."], "values": {"filled_shells": {"Y 4d": {"electrons_per_atom": 2.0, "centre_eV": -1.86, "lower_mark_eV": -5.5, "upper_mark_eV": -0.3}, "Ru 4d": {"electrons_per_atom": 7.5, "centre_eV": -1.58, "lower_mark_eV": -3.0, "upper_mark_eV": -0.6}, "In 5s": {"electrons_per_atom": 1.0, "centre_eV": -6.15, "lower_mark_eV": -8.6, "upper_mark_eV": -2.4}, "In 5p": {"electrons_per_atom": 2.3, "centre_eV": -2.89, "lower_mark_eV": -6.9, "upper_mark_eV": -0.6}}, "states_at_the_fermi_level_per_eV_per_atom": 0.51, "mean_states_per_eV_per_atom_in_ranges_from_the_fermi_level": {"−1.5 to 0 eV": 0.82, "−0.3 to 0 eV": 0.62, "0 to 0.3 eV": 0.47, "0 to 1.5 eV": 0.66}, "shares_at_the_fermi_level_percent": {"Y 4d": 47, "In 5p": 23, "Ru 4d": 21, "In 5s": 3, "the rest": 5}, "states_at_the_fermi_level_per_eV_per_atom_of_its_element": {"Y 4d": 0.73, "Ru 4d": 0.63, "In 5s": 0.034, "In 5p": 0.24}}, "structure": {"cell": {"a": 5.823, "c": 9.178}, "sites": [["Y", "4f", "1/3", "2/3", 0.0527], ["Ru", "2a", 0, 0, 0], ["In", "6h", 0.8349, 0.6698, 0.25]], "relaxed_in": "r²SCAN", "starting_structure": "a calculated one from the Alexandria database"}, "ground_state": {"method": "r²SCAN", "program": "our DFT code", "energy_above_hull_meV_per_atom": 52, "magnetic_order": "none"}, "notes_on_the_results": {"notes": ["Within 1.5 eV of the Fermi level the density of states, per eV and atom and averaged over about 0.1 eV, is highest (1.31) at +0.80 eV. It stays above half of that from +0.68 to +1.33 eV. Within 1.5 eV of the Fermi level it is lowest (0.14) at +0.45 eV."]}, "run_times": {"this_property": ["Our DFT code, r²SCAN single point with density of states (12 atoms, 196 k-points, 1,183-point k-mesh for the density of states): 19 s on 16 vCPUs (AMD EPYC)."]}}